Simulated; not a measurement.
{"formula": "Li3CuZr2S6", "space_group": "C2/m", "property": "spin–orbit splittings at the band edges", "method": {"name": "r²SCAN with spin–orbit coupling", "program": "dft", "known_error": "In our tests on 11 semiconductors with no atom heavier than tellurium, r²SCAN's split-off energies were typically 5% under the measured ones (in Carrier and Wei, arXiv:cond-mat/0403409), while its gaps are usually too narrow, and its spin splittings have had only one test against measurement (Sakano et al., arXiv:1205.3005)."}, "notes": ["The bands, and so the gap, were made self-consistent with spin–orbit coupling, with no atom moved.", "The crystal has an inversion, which with time reversal keeps every level twofold, so no band's spins are split.", "Coordinates of k are in the reciprocal axes of the conventional cell.", "The remaining notes are on the crystal's structure and ground state.", "r²SCAN puts Cu's and Ag's filled d levels too high, so such a compound's gap is typically 0.6 to 1.1 eV too narrow, and can close."], "structure": {"cell": {"a": 6.359, "b": 10.993, "c": 6.435, "beta": 109.33}, "sites": [["Li", "2a", 0, 0, 0], ["Li", "4g", 0, 0.334, 0], ["Cu", "2d", 0, 0.5, 0.5], ["Zr", "4h", 0, 0.1671, 0.5], ["S", "4i", 0.2414, 0, 0.7436], ["S", "8j", 0.2499, 0.3309, 0.7409]], "relaxed_in": "r²SCAN", "starting_structure": "a calculated one from the Alexandria database"}, "values": {"r²SCAN_gap_without_the_coupling_eV": 0.64, "r²SCAN_gap_with_the_coupling_eV": 0.64, "valence_top_at": "zone-boundary point k = (0, 1, 0)", "conduction_bottom_at": "zone-boundary point k = (0, 1, 0)", "valence_spin_splitting_meV": 0, "valence_spin_splitting_coefficient_α_eV_Å": 0, "conduction_spin_splitting_meV": 0, "conduction_spin_splitting_coefficient_α_eV_Å": 0}, "ground_state": {"method": "r²SCAN", "program": "dft", "energy_above_hull_meV_per_atom": 59, "magnetic_order": "none"}, "notes_on_the_results": {"notes": ["Without the coupling, neither edge is a threefold level that lies clear of the other bands, so no split-off energy is given."]}, "run_times": {"this_property": ["r²SCAN+SOC single point with band energies (12 atoms, 84 k-points, with a search for the band edges over many further k-points): 31 s on 16 vCPUs (Intel Xeon)."]}}